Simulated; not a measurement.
{"material": "amorphous Ge₃₀Ag₁₉Te₅₁", "nominal_atomic_percent": {"Ag": 19.0, "Ge": 30.0, "Te": 51.0}, "how_its_cells_were_made": "The learned potential PET-MAD-S 1.6 cooled 6 melts of about 100 atoms (starting temperature 900 to 1000 K) at 7.2 to 8.2 K/ps, under 1 GPa and with its pressure corrected to DFT's, to 45% of their starting temperature, and then to 300 K in a few ps. VASP, in r²SCAN+rVV10 without spin, then relaxed each glass's atoms and volume at 0 K. The melts were cooled under a load, which was chosen to bring six trial glasses near their measured densities. So fast a quench leaves more disorder than a real glass has, and the composition may really crystallise or unmix.", "cell": "Number 5 of 6. One cell's values scatter about the glass's.", "atoms_in_the_cell": {"Ag": 18, "Ge": 29, "Te": 49}, "structure": {"method": "A learned potential's quench, last relaxed in r²SCAN+rVV10 by our DFT code.", "cubic_cell_side_angstrom": 14.129, "positions_angstrom": {"Ag": [[1.5, 9.44, 12.85], [7.57, 8.16, 7.45], [2.53, 9.15, 6.94], [11.64, 2.56, 8.08], [3.09, 11.44, 8.47], [11.16, 3.56, 11.77], [5.89, 9.27, 0.67], [6.78, 10.62, 6.06], [14.09, 6.42, 0.55], [12.99, 6.46, 12.08], [1.24, 4.57, 6.38], [3.76, 10.75, 11.33], [2.49, 10.43, 3.02], [1.87, 2.91, 9.86], [12.93, 1.09, 0.63], [8.91, 4.09, 13.45], [8.31, 3.49, 10.5], [0.2, 12.77, 8.33]], "Ge": [[2.15, 7.16, 9.65], [12.71, 8.07, 2.28], [7.34, 11.49, 1.16], [5.02, 3.48, 11.88], [13.1, 9.63, 9.24], [6.15, 0.04, 10.13], [10.57, 6.62, 9.29], [7.8, 6.28, 12.67], [1.99, 2.24, 2.25], [4.14, 5.03, 1.11], [13.12, 12.35, 12.47], [4.62, 12.96, 13.31], [10.3, 10.98, 3.75], [0.82, 0.96, 4.01], [9.62, 12.27, 8.6], [8.05, 6.33, 3.88], [3.33, 0.98, 0.42], [10.21, 9.34, 13.72], [4.54, 7.15, 4.54], [0.59, 11.86, 2.0], [5.71, 1.21, 3.02], [10.75, 0.44, 11.37], [12.23, 3.57, 3.18], [7.31, 13.05, 4.86], [10.22, 6.0, 5.25], [2.17, 6.23, 4.49], [5.96, 3.24, 1.5], [9.38, 2.09, 4.29], [2.49, 13.84, 5.29]], "Te": [[3.55, 1.18, 7.11], [3.58, 13.57, 10.99], [10.08, 11.64, 1.07], [14.02, 1.27, 8.8], [8.25, 9.41, 4.0], [0.61, 11.12, 10.62], [2.61, 2.86, 12.63], [5.65, 2.68, 9.48], [6.79, 2.17, 13.31], [5.16, 6.06, 12.29], [9.4, 1.28, 9.35], [12.64, 6.04, 4.29], [1.59, 6.77, 12.19], [8.38, 3.97, 2.45], [13.61, 2.67, 5.43], [12.4, 4.83, 9.68], [4.36, 9.69, 4.93], [3.49, 3.9, 3.69], [10.52, 11.96, 11.37], [5.75, 6.96, 2.14], [8.08, 6.14, 9.94], [0.02, 3.64, 1.23], [6.9, 1.62, 5.4], [7.83, 13.98, 2.26], [4.16, 8.86, 9.37], [5.3, 13.09, 7.72], [4.12, 13.21, 3.3], [1.74, 7.71, 2.26], [3.59, 10.67, 0.12], [11.31, 5.6, 0.05], [13.37, 10.29, 0.25], [13.28, 1.19, 11.45], [10.41, 1.51, 13.72], [7.67, 9.01, 12.72], [11.4, 8.52, 10.9], [2.97, 5.0, 8.46], [7.39, 10.66, 8.75], [9.99, 7.59, 1.63], [9.7, 3.77, 6.48], [9.99, 12.99, 5.5], [7.12, 12.45, 12.75], [1.11, 13.68, 14.12], [12.66, 9.96, 4.19], [11.89, 11.2, 7.58], [6.41, 6.02, 6.03], [12.98, 13.67, 3.09], [0.26, 7.8, 7.87], [1.35, 11.7, 6.12], [10.39, 7.93, 7.0]]}}, "density": {"method": "The volume that VASP's r²SCAN+rVV10 gave after the learned potential's quench.", "known_error": "It was about 4% under the measured density in 32 chalcogenide glasses and films.", "g_per_cm3": 6.06}, "thermal_conductivity": {"method": "Calculated by the harmonic theory of Allen and Feldman, in r²SCAN+rVV10 without spin, by our plane-wave PAW DFT code. That relaxed the cell's atoms again at its volume, to 0.003 eV/Å, and found its force constants by perturbation theory, at 420 eV and Γ. They were interpolated to 4×4×4 wavevectors. The long-ranged forces of the Born charges are left out in this cell, where the filled and empty levels at that k-point, which may be a defect's, lie within 0.5 eV, and the levels there are smeared by 0.05 eV. A mode's diffusivity sums its couplings to the others by the heat flux, and we gave that sum's delta function a Gaussian's standard deviation of 0.32 meV, which is four spacings of the lower half of the modes. The modes have Bose–Einstein statistics, and the structure is frozen at every temperature. Anharmonicity, the long free paths of sound waves, any electrons' heat and a film's interfaces are left out.", "known_error": "It usually reads low, and it failed its check on changes. For about 35 chalcogenide glasses and films at room temperature, it gave a median of about 0.75 of the measured value, and 0.6 to 1.15 for eight in ten. Most bulk selenides read about 0.7, as did Ge₂Sb₂Te₅, the best-measured film, while one laboratory's films and two Te-rich glasses mostly read high. It followed the changes among bulk Ge–Ga–Se glasses, but among like tellurides it did worse than assuming none. Other temperatures are unchecked, and many such glasses soften or crystallise below 600 K.", "at_300_k_w_per_m_k": 0.149, "along_x_y_and_z_at_300_k_w_per_m_k": [0.145, 0.164, 0.137], "by_temperature_w_per_m_k": {"100 K": 0.139, "150 K": 0.145, "200 K": 0.147, "250 K": 0.148, "300 K": 0.149, "400 K": 0.15, "500 K": 0.15, "600 K": 0.15}}, "run_times": ["r²SCAN+rVV10 relaxation, perturbation theory and Allen–Feldman sums in our DFT code (96 atoms): 3,257 s on 16 vCPUs (AMD EPYC)."]}